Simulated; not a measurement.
{"formula": "Ce3Zn11", "space_group": "Immm", "property": "a calculation that gave no result", "of": {"calculation": "magnetocrystalline anisotropy", "settings": {"functional": "r2SCAN", "self-consistent": false}}, "method": {"name": "magnetocrystalline anisotropy, for the crystal as relaxed in r²SCAN", "program": "dft"}, "notes": ["The remaining notes are on the crystal's structure and ground state.", "r²SCAN leaves the 4f electron of trivalent Ce at the Fermi level, which can make an insulator a metal. A partly filled 4f shell has several states in r²SCAN, and a calculation can end in one that is up to 0.1 eV per atom above the lowest.", "r²SCAN can give a metal moments that are too large, or that the real one lacks, and can choose the wrong order."], "caution": "The crystal's structure or ground state is in some doubt; see the notes after the results.", "structure": {"cell": {"a": 4.462, "b": 8.748, "c": 13.257}, "sites": [["Ce", "2a", 0, 0, 0], ["Ce", "4i", 0, 0, 0.2955], ["Zn", "2d", 0.5, 0, 0.5], ["Zn", "4h", 0, 0.1817, 0.5], ["Zn", "8l", 0, 0.2848, 0.1405], ["Zn", "8l", 0, 0.3575, 0.3428]], "relaxed_in": "r²SCAN", "starting_structure": "a calculated one from the Materials Project"}, "ground_state": {"method": "r²SCAN", "program": "dft", "energy_above_hull_meV_per_atom": 7, "magnetic_order": "ferromagnetic", "kind_of_order_is_decided_in_this_method": false}, "notes_on_the_results": {"notes": ["The anisotropy is not settled, since the spins' response to spin–orbit coupling could not be solved.", "The remaining notes are on the crystal's structure and ground state.", "The magnetic order is undecided, since the states that were compared may fill their orbitals differently."]}, "run_times": {"this_calculation": ["r²SCAN single point with force-theorem magnetic anisotropy, stopped by an error (14 atoms, 144 k-points, spin-polarised): 3.0 min on 16 vCPUs (AMD EPYC)."]}}